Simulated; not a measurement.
{"step": "HCl* → Cl* + H*", "covered_by": "F*, 16 in the cell, or 10.1 a nm²", "face": "PtSi(011)", "about": "Part of a network of reactions for the thermal atomic layer deposition of PtSi on itself. The slab was cut from the crystal at rev-vdW-DF2's lattice (a = 5.657, b = 3.626, c = 5.967 Å), and is 8.2 Å thick, with its lowest 50% of atoms held and Si outermost. In rev-vdW-DF2 it had the lowest surface energy of 37 endings of 9 low-index faces that aren't polar, each in its smallest cell, at chemical potentials midway between those of the film's equilibria with its two neighbouring solids. In rev-vdW-DF2's tests of this slab with Cl, CO and an adatom, a finer k-mesh than the energies' moved an energy of adsorption by up to 0.02 eV (1.4%), and more held layers by 0.11 eV (9.7%), where the percentages are of those energies' mean size.", "method": "Plane-wave PAW DFT in our DFT code. rev-vdW-DF2 made the structures and vibrations, from starts that learned potentials proposed, and r²SCAN+rVV10, optB88-vdW and RPBE are single points on those structures. optB88-vdW is close kin to rev-vdW-DF2, so their agreement shows little. RPBE has no dispersion, so it binds large fragments too weakly, to the slab and to each other. A star marks what is adsorbed. Energies are electronic, with no zero-point energy unless they say so. PET-MAD ran with D3 dispersion. The slab is Pt48Si48, with its lowest 48 atoms held, in a cell of 1.58 nm² by 25 Å, with a dipole correction. Its k-mesh is 2×2 shifted for structures and 2×2 shifted for energies, which are extrapolated from a Gaussian smearing of 0.2 eV. Each energy had a search for lower electronic states. rev-vdW-DF2's also tested for a magnet, and the other methods have spin only where it found one. In a bond or a structure the slab's atoms are marked (s) and the layer's (l), and z is from the slab's highest atom under the layer alone. Atoms count as bonded within 1.22 times the sum of their covalent radii plus 0.1 Å, and hollows of different stacking aren't told apart. Wavenumbers are with the slab held still, so by the reduced mass the stretch of a bond to one of its atoms is too low, by up to about half where that atom is much the lighter. The layer is held still too, so the stretch of a heavy atom's bond to one of its light atoms can be several times too low. The layer's copies are spectators, and whatever the equation names is added to them. Every structure has that same count, which stay whole on the slab but are arranged anew, and its energy is taken against the layer alone, as its own search arranged it, which needn't be the lowest way. What is added can squeeze the spectators into the rest of a small cell, which can cost more than on a wide face at this coverage. Only a metal atom that is added, bare or in a complex, may bond to spectators, and not if one of its ligands is their like. Any other bond to one counts as another species, and so as another step. Whether such a layer would form, or last at a process's temperature, isn't tested here. Each reactant and product is at its lowest found, in a cell of its own with the whole layer.", "the_layer_alone_in_rev-vdW-DF2": {"copies_by_their_bonds": {"F to 1 Si": 16}, "it_rebuilds_the_face": "It moves atoms of the slab by up to about 1.5 Å."}, "search": "The learned potential PET-MAD began 18 scans and 40 guesses with the bonds half made, tried tops in 80 further arrangements of the spectators, and refined the lowest. Another search began from a low pose of HCl* that DFT had relaxed. DFT tried only the lowest few paths, and a lower one may exist. Moves between sites, of the spectators too, are taken to be faster than the step.", "known_errors": ["Against 15 barriers of small molecules on Ru, Rh, Ir and NiAl, derived from measurements (three are those of functionals that match molecular beams, one of them RPBE), the mean absolute error was 0.41 eV (46% of the mean size) in rev-vdW-DF2, 0.50 (55%) in r²SCAN+rVV10, 0.35 (39%) in optB88-vdW and 0.16 (18%) in RPBE. On average rev-vdW-DF2 put the 7 from the gas 0.56 eV (77%) too low, the 5 splittings on the surface 0.29 eV (31%) too low and the 3 recombinations 0.28 eV (22%) too high. In rev-vdW-DF2, 29 differences between them of over 0.2 eV (0.87 on average) were 58% off, and 86% had the right sign. So rev-vdW-DF2 missed our pass mark (0.2 eV and 25%, with differences under 50% off and 85% right in sign). RPBE met it. Trends between faces are barely tested. No measured case had a halogen, a precursor or a large ligand, or was on Mo or a silicide.", "That check is of clean faces. Among spectators only two values were checked, water's binding among O on Ru and CO's barrier to burning among O on Rh (with 0.44 of a layer, against the measured 0.5), and the mean absolute error was 0.18 eV (20% of the mean size) in rev-vdW-DF2, 0.33 (37%) in r²SCAN+rVV10, 0.18 (21%) in optB88-vdW and 0.27 (30%) in RPBE. These are too few for a pass.", "A lower arrangement may exist. A fragment that is no step's reactant has seldom had such a start.", "Of 161 random states and tops on covered faces, a search twice as long from another seed found one lower by over 0.1 eV for 29 (18%), by 1.12 eV at most, and only a higher one for 25. It found one for 1 of the 2 that had none.", "In 14 random cases with no spin in the narrower cells, VASP's r²SCAN+rVV10 gave the saddles' heights over their two ends within 0.008 eV of this program's on average (1.0% of their mean size), and 0.04 eV at worst."], "outcome": "The top is a saddle that was converged on DFT's forces, with a negative curvature along its mode. DFT relaxations from its two sides gave the structures before and after it. Those could stop at 0.05 eV/Å, so either may be a shelf and no true minimum. The saddle's mode hardly changes the reacting Cl–H distance, so it's mainly another motion, such as a turn, a slide or an approach to the slab.", "top_above_the_reactants_eV": {"covered": {"r²SCAN+rVV10": 0.49, "optB88-vdW": 0.54, "RPBE": 0.99}, "clean": {"rev-vdW-DF2": 0.14, "r²SCAN+rVV10": 0.11, "optB88-vdW": 0.18, "RPBE": 0.15}}, "top_above_the_free_molecule_eV": {"covered": {"r²SCAN+rVV10": 0.33, "optB88-vdW": 0.36, "RPBE": 1.02, "signs": "agree"}, "clean": {"rev-vdW-DF2": -0.11, "r²SCAN+rVV10": -0.15, "optB88-vdW": -0.1, "RPBE": 0.2}}, "top_above_the_products_eV": {"clean": {"rev-vdW-DF2": 2.08, "r²SCAN+rVV10": 2.4, "optB88-vdW": 2.12, "RPBE": 2.08}}, "reaction_energy_eV": {"clean": {"rev-vdW-DF2": -1.94, "r²SCAN+rVV10": -2.29, "optB88-vdW": -1.94, "RPBE": -1.93}}, "rise_of_the_top_from_the_clean_face_eV": {"r²SCAN+rVV10": 0.48, "optB88-vdW": 0.46, "RPBE": 0.82, "signs": "agree"}, "rates": {"about": "By transition-state theory, at kT/h over the highest in free energy of the top and the two sides, with no tunnelling, diffusion or count of equivalent paths. Where two fragments meet, a constant is per site, and is to be multiplied by both coverages. The adsorbate's atoms vibrate harmonically on a rigid slab, with imaginary modes and those under 50 cm⁻¹ raised to that, which understates the entropy of what is loosely bound. They leave out the layer's own vibrations and the entropy of its arrangements.", "°C": [200, 300, 400], "forward": {"rev-vdW-DF2_zero_point_change_to_the_top_eV": 0.0, "rev-vdW-DF2_prefactor_over_the_top_at_300_°C_per_s": "1.3e+11", "log10_rate_constant_per_s": {"rev-vdW-DF2": [5.3, 6.3, 7.0], "r²SCAN+rVV10": [6.0, 6.8, 7.4], "optB88-vdW": [5.4, 6.3, 7.0], "RPBE": [0.6, 2.4, 3.6], "range": [5.4, 4.4, 3.8], "range_without_RPBE": [0.7, 0.5, 0.4]}}, "from_the_gas": {"about": "Of an ideal gas that is trapped at every collision, and then either leaves or takes this step, on 15 sites a nm². It assumes a free way to where the path begins, which may be a ready hole in the layer, so the real chance may be orders of magnitude lower.", "collisions_per_site_and_s_at_10_Pa": [13000.0, 12000.0, 11000.0], "log10_chance_per_collision_if_the_way_in_is_free": {"rev-vdW-DF2": [-7.3, -6.4, -5.7], "r²SCAN+rVV10": [-6.4, -5.6, -5.1], "optB88-vdW": [-6.7, -5.9, -5.3], "RPBE": [-13.7, -11.7, -10.2], "range": [7.3, 6.1, 5.1], "range_without_RPBE": [0.9, 0.8, 0.6]}}}, "in_rev-vdW-DF2": {"apart": {"HCl*": "it lies clear of the slab", "Cl*": "Cl to 1 Si", "H*": "H to 1 Pt"}, "along_the_path": {"before": {"eV_against_the_top_on_the_structures_mesh": -0.02, "parting_Cl1–H2_Å": 1.33, "bonded": "Cl to 1 Si"}, "top": {"eV_against_the_top_on_the_structures_mesh": 0.0, "parting_Cl1–H2_Å": 1.32, "bonded": "Cl to 1 Si"}, "after": {"eV_against_the_top_on_the_structures_mesh": -0.63, "parting_Cl1–H2_Å": 2.38, "bonded": "Cl to 1 Si; H to 1 Pt"}}, "at_the_top": {"bonds_to_the_slab_Å": {"Cl1–Si(s)": [2.48]}, "own_bonds_Å": {"Cl1–H2": 1.32}, "bader_charge_e": 0.06, "bader_charges_e": {"Cl1": -0.29, "H2": 0.35}, "work_function_eV": {"the_layer_alone": 6.39, "with_it": 6.22}, "wavenumbers_cm-1": "131i 77 165 249 367 2473", "to_the_nearest_spectators_Å": ["H2–F(l) 1.98", "Cl1–F(l) 2.75", "Cl1–F(l) 3.03"]}}, "doubts": ["Some of these results are doubtful; see the notes after them."], "notes_on_the_results": {"doubts": ["HCl*, with the layer, moves an atom of the slab by about 2.07 Å, so it doesn't simply lie on the face as that was cut.", "In rev-vdW-DF2 3 of 4 starts of HCl* didn't stay as they were. The lowest of those moved an atom of the surface by 2.1 Å, 0.28 eV below the given state, which may be short-lived.", "Cl*, with the layer, moves an atom of the slab by about 1.9 Å, so it doesn't simply lie on the face as that was cut.", "In rev-vdW-DF2 1 of 2 starts of Cl* didn't stay as they were. The lowest of those moved an atom of the surface by 2.1 Å, 0.94 eV below the given state, which may be short-lived.", "H*, with the layer, moves an atom of the slab by about 2.04 Å, so it doesn't simply lie on the face as that was cut.", "The top, with the layer, moves an atom of the slab by about 1.99 Å, so it doesn't simply lie on the face as that was cut."]}, "run_times": ["a search for a fragment's layers with the learned potential PET-MAD (120 atoms): 4,439 s on 16 vCPUs (AMD EPYC).", "anneals by molecular dynamics, and relaxations with a learned potential, and not DFT (112 atoms): 102 s on one shared H100.", "relaxations with a learned potential, and not DFT (112 atoms): 2 s on one shared H100.", "rev-vdW-DF2 relaxation of a slab in our DFT code, 5 runs (112 atoms): 104 to 231 s each on 16 vCPUs (AMD EPYC, Intel Xeon).", "rev-vdW-DF2 single point on a slab in our DFT code, with a search for lower electronic states, 5 runs (112 to 114 atoms): 33 to 587 s each on 16 vCPUs (AMD EPYC, Intel Xeon).", "a search for a fragment's poses with the learned potential PET-MAD (98 atoms): 161 s on 16 vCPUs (AMD EPYC).", "a search for a step's saddles with the learned potential PET-MAD, 4 runs (98 to 114 atoms): 889 to 3,188 s each on 16 vCPUs (AMD EPYC, Intel Xeon).", "a search for a fragment's poses among spectators with the learned potential PET-MAD (114 atoms): 1,254 s on 16 vCPUs (AMD EPYC).", "rev-vdW-DF2 search for a saddle and its ends in our DFT code, with the learned potential PET-MAD choosing the steps, 3 runs (114 atoms): 1,265 to 2,683 s each on 16 vCPUs (Intel Xeon).", "r²SCAN+rVV10 single point on a slab in our DFT code, with a search for lower electronic states, 3 runs (112 to 114 atoms): 224 to 299 s each on 16 vCPUs (AMD EPYC, Intel Xeon).", "optB88-vdW single point on a slab in our DFT code, with a search for lower electronic states, 3 runs (112 to 114 atoms): 52 to 74 s each on 16 vCPUs (AMD EPYC, Intel Xeon).", "RPBE single point on a slab in our DFT code, with a search for lower electronic states, 3 runs (112 to 114 atoms): 54 to 102 s each on 16 vCPUs (AMD EPYC, Intel Xeon).", "rev-vdW-DF2 force constants of an adsorbate by finite differences in our DFT code (114 atoms): 293 s on 16 vCPUs (AMD EPYC)."]}